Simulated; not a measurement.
{"formula": "CuMg(SeO3)2", "space_group": "C2/m", "property": "band gap and magnetic moments under pressure", "method": {"name": "r²SCAN, from cells of slightly less and more volume with the shape and atoms relaxed, at 0 K", "program": "dft", "known_error": "In our tests of r²SCAN on nine mostly stiff crystals without moments, the gap's dE/d ln V was on average 1.0 eV from the measured one and its dE/dP 7 meV per GPa, though a soft crystal's error per GPa can be many times that, and those tests say nothing of a magnet's slopes."}, "notes": ["The remaining notes are on the crystal's structure and ground state.", "r²SCAN binds monovalent Cu in oxides too weakly against divalent Cu and the metal, by about 0.1 eV for each Cu atom in our test against measurement. So it makes Cu₂O unstable against CuO and Cu, though the real one is stable.", "r²SCAN can choose the wrong magnetic order, or give one to a crystal that really has none."], "caution": "Some of these results are doubtful; see the notes after them.", "structure": {"cell": {"a": 8.3, "b": 5.286, "c": 6.196, "beta": 93.5}, "sites": [["Cu", "2a", 0, 0, 0], ["Mg", "2c", 0, 0, 0.5], ["Se", "4i", 0.3442, 0, 0.7939], ["O", "4i", 0.2435, 0, 0.5587], ["O", "8j", 0.0221, 0.2484, 0.2308]], "relaxed_in": "r²SCAN", "starting_structure": "a calculated one from the Open Quantum Materials Database"}, "values": {"gap_slope_with_pressure_meV_per_GPa": null, "gap_slope_with_log_volume_eV": null, "least_direct_gap_slope_with_log_volume_eV": 0.11, "log_moment_slope_with_log_volume": -0.02, "hydrostatic_bulk_modulus_GPa": 44.8}, "ground_state": {"method": "r²SCAN", "program": "dft", "energy_above_hull_meV_per_atom": 38, "band_gap_eV": 1.77, "magnetic_order": "antiferromagnetic"}, "notes_on_the_results": {"notes": ["With 2% less and more volume (steps of 0.02 in ln V), and the shape and atoms relaxed, in the same magnetic order, the pressure changes by +0.93 and −0.86 GPa, which is a bulk modulus of 44.8 GPa. Each 1% of volume changes a by 0.85%, b by 0.02% and c by 0.15%, and the angles too.", "The r²SCAN gap changes by −10 meV when squeezed and by −1 meV when stretched. Those make no single slope, as the top of the valence bands moves to another k-point when stretched. The squeezed side alone gives a dE/d ln V of 0.50 eV and the stretched side −0.03, and neither counts as a result.", "The least direct gap changes by −3 meV when squeezed and by +2 meV when stretched, so its dE/d ln V is 0.11 eV and its dE/dP is −2.5 meV per GPa.", "The integral of the spin density's size, which is 0.11 μB per atom, changes by +0.03% when squeezed and by −0.04% when stretched, so d ln m/d ln V is −0.02.", "A slope of under 1 eV in the volume is within the method's error, so even its sign is unsure.", "The remaining notes are on the crystal's structure and ground state.", "Without a U, the gap in r²SCAN of a compound with moments on an open d shell can be several times too narrow."]}, "run_times": {"this_property": ["r²SCAN relaxation in a fixed cell, 9 runs (20 atoms, 160 k-points, spin-polarised): from 25 s (1 step) to 57 s (4 steps) on 16 vCPUs (AMD EPYC), summing to 6.5 min.", "r²SCAN single point with band energies, 3 runs (20 atoms, 160 k-points, spin-polarised): from 31 s (bands at 84 k-points) to 47 s (bands at 85 k-points) on 16 vCPUs (AMD EPYC), summing to 1.9 min.", "Together these used 2.2 vCPU-hours."]}}